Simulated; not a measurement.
{"formula": "MgIn2TiO6", "space_group": "R3", "property": "electric field gradients and quadrupole couplings", "method": {"name": "r²SCAN", "program": "dft", "known_error": "In our tests on 74 crystals, 83 quadrupole couplings of various elements lay typically 10% from the measured ones, and within 25% four times in five, though small ones can be far off."}, "notes": ["The gradients are for atoms at rest. Vzz is the tensor's principal value of largest size. A coupling is the size of eQVzz/h, for the isotope's tabulated quadrupole moment Q (Stone, IAEA, INDC(NDS)-0833, 2021). A site's number counts its element's sites in the structure's order.", "Spin–orbit coupling is left out, which can move the gradients at and beside In. In our tests it moved some heavy elements' by next to nothing, and Bi's in Bi₂Se₃ by over half.", "The remaining notes are on the crystal's structure and ground state.", "In a wide-gap oxide of Ti, V, Nb, Ta, Mo or W, the gap in r²SCAN is typically 0 to 15% below the measured edge of absorption, by our tests."], "values": {"sites": {"Mg": {"Vzz_1e21_V_per_m2": 0.64, "asymmetry": 0.0, "isotope": "25Mg", "quadrupole_coupling_size_MHz": 3.09, "highest_NQR_line_MHz": 0.927}, "In1": {"Vzz_1e21_V_per_m2": 10.3, "asymmetry": 0.0, "Vzz_axis": "along c", "isotope": "115In", "quadrupole_coupling_size_MHz": 192, "highest_NQR_line_MHz": 31.9}, "In2": {"Vzz_1e21_V_per_m2": 2.99, "asymmetry": 0.0, "Vzz_axis": "along c", "isotope": "115In", "quadrupole_coupling_size_MHz": 55.9, "highest_NQR_line_MHz": 9.31}, "Ti": {"Vzz_1e21_V_per_m2": 1.58, "asymmetry": 0.0, "isotope": "49Ti", "quadrupole_coupling_size_MHz": 9.45, "highest_NQR_line_MHz": 2.02}, "O1": {"Vzz_1e21_V_per_m2": 3.97, "asymmetry": 0.29, "isotope": "17O", "quadrupole_coupling_size_MHz": 2.46, "highest_NQR_line_MHz": 0.725}, "O2": {"Vzz_1e21_V_per_m2": 3.74, "asymmetry": 0.59, "isotope": "17O", "quadrupole_coupling_size_MHz": 2.32, "highest_NQR_line_MHz": 0.655}}}, "structure": {"cell": {"a": 5.292, "c": 14.084}, "sites": [["Mg", "3a", 0, 0, 0], ["In", "3a", 0, 0, 0.2188], ["In", "3a", 0, 0, 0.7144], ["Ti", "3a", 0, 0, 0.502], ["O", "9b", 0.0045, 0.3776, 0.772], ["O", "9b", 0.0237, 0.7215, 0.6011]], "relaxed_in": "r²SCAN", "starting_structure": "a calculated one from the Alexandria database"}, "ground_state": {"method": "r²SCAN", "program": "dft", "energy_above_hull_meV_per_atom": 54, "magnetic_order": "none"}, "notes_on_the_results": {"notes": ["By Löwdin's projections, In1's p orbital along the axis of Vzz holds 0.39 electrons, and the two across it 0.42 each on average; In2's p orbital along the axis of Vzz holds 0.39 electrons, and the two across it 0.42 each on average. These counts move charge from anions to cations, so they compare only between sites with like neighbours, and to about 0.03 electron. In our tests an imbalance of under 0.2 electron followed the gradient poorly."]}, "run_times": {"this_property": ["r²SCAN single point with electric field gradients (10 atoms, 7×7×7 k-mesh): 15 s on 4 vCPUs (AMD EPYC).", "r²SCAN single point (10 atoms, 7×7×7 k-mesh): 16 s on 4 vCPUs (AMD EPYC).", "Together these used 2.1 vCPU-minutes."]}}